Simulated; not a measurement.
{"formula": "UVN2", "space_group": "Pnma", "property": "band gap", "method": {"name": "HSE06, without phonons or spin–orbit coupling", "program": "dft", "known_error": "We have no test on such magnets, and in our tests on four magnetic dioxides of actinides HSE06 missed the measured gap by 0.3 eV on average."}, "notes": ["HSE06's band edges were sought on its k-mesh, at points where the ground state's bands lie at or near their edges, and where its own levels pointed to a narrower gap. So a place that symmetry doesn't fix is usually taken from those bands, and is only rough.", "HSE06 can open a false gap in a magnetic chalcogenide, pnictide or intermetallic compound of V, Cr, Fe, Co or Ni that is really a metal, or make a real gap far too wide: in one of our tests three times the measured one.", "HSE06 with spin–orbit coupling isn't set up here for magnets.", "Spin–orbit coupling, which is left out, splits a partly filled f shell, and may change this gap markedly.", "Coordinates of k are in the reciprocal axes of the conventional cell.", "The remaining notes are on the crystal's structure and ground state.", "A partly filled 5f shell has several states in r²SCAN, and a calculation can end in one that is up to 0.1 eV per atom above the lowest, with another gap and another ranking of the magnetic orders. In our tests, r²SCAN's volumes for metals with moments on uranium ran from 4% too small to 7% too large. In our tests against measurement, r²SCAN bound U₂N₃ too strongly, by 0.12 to 0.15 eV per atom, though it had UN's formation energy right.", "DFT can miss strong correlation in the 5f bands of uranium, so the real states at the Fermi level may be quite different.", "r²SCAN can give a metal moments that are too large, or that the real one lacks, and can choose the wrong order."], "caution": "The crystal's structure or ground state is in some doubt; see the notes after the results.", "structure": {"cell": {"a": 5.499, "b": 3.142, "c": 10.695}, "sites": [["U", "4c", 0.0757, 0.25, 0.1444], ["V", "4c", 0.4301, 0.25, 0.9024], ["N", "4c", 0.1699, 0.25, 0.7534], ["N", "4c", 0.2408, 0.25, 0.4919]], "relaxed_in": "r²SCAN", "starting_structure": "a measured one from the Crystallography Open Database"}, "values": {"band_gap_eV": 0.18, "gap_type": "indirect, but nearly direct", "valence_top_at": "zone-boundary point k = (0, 0, 0.5)", "conduction_bottom_at": "near k = (0, 0.22, 0)", "least_direct_gap_eV": 0.2, "least_direct_gap_at": "zone-boundary point k = (0, 0, 0.5)", "band_gap_with_spin_orbit_eV": null}, "ground_state": {"method": "r²SCAN", "program": "dft", "energy_above_hull_meV_per_atom": 0, "band_gap_eV": 0.0, "band_gap_with_spin_orbit_eV": 0.0, "magnetic_order": "antiferromagnetic", "kind_of_order_is_decided_in_this_method": false}, "notes_on_the_results": {"notes": ["The remaining notes are on the crystal's structure and ground state.", "The ground state's moments on uranium are the spins alone, without the orbital moments that spin–orbit coupling brings. The real moments on uranium, and their order, may be quite different, and in many such metals they vanish.", "The magnetic order is undecided, since the lowest states are too close to rank with confidence."]}, "run_times": {"this_property": ["HSE06 single point with band energies, 4 runs (16 atoms, 135 k-points, spin-polarised): from 31 min to 65 min (both of those: bands at 15 k-points) on 16 vCPUs (AMD EPYC), summing to 3.4 h.", "PBEsol+U single point, 6 runs (16 atoms, 18 k-points, spin-polarised): 26 to 71 s each on 4 vCPUs (AMD EPYC), summing to 4.9 min.", "PBEsol+U search for the lowest filling of the orbitals (16 atoms, 18 k-points, spin-polarised, light settings): 1.8 min on 4 vCPUs (AMD EPYC).", "Together these used 55 vCPU-hours."]}}